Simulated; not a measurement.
{"material": "amorphous In₂O₃", "defect": "B in place of In", "method": "These results are calculated by density functional theory, in the hybrid HSE06 unless a key names another functional. The film is modelled by 6 periodic cells, with no surface, which were chosen from 8 for a low energy and a wide gap. First the learned potential PET-MAD-S 1.6 quenched them from the melt at about 60 K/ps, with springs to keep hot anions from pairing. r²SCAN then aged each by keeping whichever of over 100 local disturbances lowered it, and r²SCAN+rVV10 relaxed it to zero stress. Plain r²SCAN then relaxed its atoms once more. Each site is a random In atom of a cell. The film only relaxes about the defect, and isn't melted or annealed with it, so an impurity that was there during growth may be bonded otherwise. Our plane-wave PAW DFT code relaxed each charge at fixed volume and spin, first in r²SCAN (500 eV) from distorted starts and from the neighbouring charges' structures, and then in HSE06 (450 eV) from the best of those, at the k-point (¼, ¼, ¼), with Γ too for the band edges. Spin–orbit coupling and zero-point motion are left out. Charged cells have Kumagai and Oba's correction, and vertical levels that of Gake et al., both in our own code, with the film's dielectric constants from perturbation theory in r²SCAN, at Γ in one to three of its cells.", "known_error": "In our tests, mostly on vacancies, H and main-group guests in oxides and nitrides, a site's thermodynamic level in HSE06 moved by 0.05 eV in VASP at the same structures (root mean square), by 0.2 in a cell four times as large, and by 0.2 with 60% more starts, which moved a mean of six sites by 0.1. Most hardly moved, and a few by 1 eV or more. Those starts moved HSE06's vertical levels by 0.4 eV, and formation energies in both HSE06 and r²SCAN by 0.2, apart from two sites in Si₃N₄. Where we compared them, HSE06's gaps of such cells lay from about 1.5 eV under measured ones (SiO₂ and AlN) to about 1 over (Nb₂O₅), so whether a level near an edge is in a real film's gap isn't settled.", "check_against_measurements": "In HSE06, eleven vertical levels in amorphous oxides were 0.9 eV from measured absorption, photoemission and detrapping energies (root mean square), which misses our bar of 0.6, though an absorption also has the attraction that these leave out. The error in a change was 1.2 eV, against 2.1 for predicting none. HSE06's thermodynamic levels in two silicate glasses failed against redox potentials in melts: under 80% of pairs were in order, and changes were worse than predicting none. A melt compensates each charge and these cells don't, and the errors follow the defect's charge, by about 1 eV for each unit.", "definitions": "A level is the Fermi level at which two relaxed charges are equal in energy, whatever barrier lies between them. A vertical level keeps the atoms of its first charge, and has no attraction between electron and hole. Each method's edges are its own highest filled and lowest empty levels of the same cell with nothing added. They can be tail states, and they and the film's own traps can lie on the miscoordinated atoms that a fast quench leaves. U is the level at which a charge gains an electron less that at which it loses one. It is given only at sites where every carrier is on or beside the defect, and the spin on the B changes in both steps with no bond between anions made or broken, so its mean needn't be the difference of the mean levels. A carrier counts as spread if under about half of it lies in a sphere of 15 atoms' volume. So small a cell can't hold a shallow, hydrogen-like state. A state with no unpaired electron is spin-restricted. Each method has its own state of each charge, which is the lowest that it found, except that one with a spread carrier has to be 0.7 eV lower to count, and one with a carrier trapped elsewhere 0.5 eV. Charges that weren't tried can be lower, as the film itself can trap further carriers. A bond is any contact within 0.45 Å of the covalent radii's sum that no third atom bridges at over 80°. Formation energies have the Fermi level at the method's own valence edge, and exchange atoms with α-rhombohedral B and tetragonal In. They leave out what the glass itself gained, where undoing the defect shows a gain. If the B held all the change, its formal valence would be the charge plus 3. An atom's spin or share is that in its Voronoi cell.", "charges_tried": ["+1", "0", "−1"], "site": "6 of 6", "place_angstrom": [6.27, 1.98, 7.12], "bonds_of_the_In_that_was_there_in_r2scan": "O at 1.99, O at 2.08, O at 2.13, O at 2.15, O at 2.28 Å", "the_host_cells_atoms_by_number_of_bonds_in_r2scan": {"In": {"4": 2, "5": 14, "6": 26}, "O": {"3": 18, "4": 45}}, "structure_before_relaxing_made_from_the_r2scan_host": {"lattice_angstrom": [[11.259, -0.035, -0.654], [-0.027, 11.028, 0.091], [-0.638, 0.089, 11.024]], "positions_angstrom": {"In1": [0.72, 10.88, 9.2], "In2": [7.15, 8.45, 10.65], "In3": [4.49, 6.58, 10.65], "In4": [0.12, 1.04, 3.7], "In5": [6.17, 4.48, 4.5], "In6": [6.63, -0.08, 4.91], "In7": [7.61, 6.42, 7.94], "In8": [10.41, 7.83, 2.29], "In9": [1.18, 4.99, 9.66], "In10": [8.27, 10.17, 2.39], "In11": [10.81, 8.02, 9.07], "In12": [3.63, 9.6, 10.62], "In13": [7.71, 7.74, 4.87], "In14": [8.23, 2.53, 2.06], "In15": [1.79, 7.67, 4.61], "In16": [1.99, 6.27, 1.59], "In17": [2.97, 4.67, 5.1], "In18": [6.49, 0.82, 10.46], "In19": [0.87, 2.53, 6.79], "In20": [9.32, 2.75, 8.66], "In21": [5.06, 8.12, 2.64], "In22": [4.71, 7.29, 5.83], "In23": [-0.7, 5.95, 6.53], "In24": [1.87, 10.05, 2.02], "In25": [1.62, 2.41, 0.79], "In26": [3.01, 10.61, 6.04], "In27": [4.08, 4.63, 8.11], "In28": [4.63, 3.55, 1.15], "In29": [5.5, 9.62, 8.06], "In30": [9.04, 2.07, 5.19], "In31": [2.17, 7.76, 7.84], "In32": [10.31, 10.77, -0.1], "In33": [6.56, 4.09, 10.12], "In34": [7.63, 5.96, 1.83], "In35": [10.71, 9.65, 5.24], "In36": [3.25, 1.99, 3.69], "In37": [8.71, 10.1, 7.73], "In38": [10.16, 5.12, -0.29], "In39": [0.11, 4.35, 3.65], "In40": [3.28, 1.84, 8.97], "In41": [5.28, 0.47, 1.94], "O42": [10.8, 5.76, 1.65], "O43": [1.98, 3.65, 8.28], "O44": [2.46, 2.71, 5.44], "O45": [6.4, 7.57, 1.16], "O46": [0.03, 9.66, 11.04], "O47": [4.36, 3.42, 9.99], "O48": [8.71, 8.06, 8.79], "O49": [2.01, 0.73, 7.52], "O50": [0.33, 6.61, 8.25], "O51": [1.97, 5.71, 3.6], "O52": [1.72, 1.25, 10.27], "O53": [8.78, 3.69, 0.42], "O54": [10.75, 9.52, 7.48], "O55": [9.86, 0.67, 8.89], "O56": [3.73, 7.26, 1.06], "O57": [8.85, 0.79, 0.81], "O58": [7.88, 0.71, 6.55], "O59": [6.47, 7.98, 6.83], "O60": [3.58, 1.78, 1.6], "O61": [7.17, 2.28, 9.05], "O62": [5.83, 5.66, 8.89], "O63": [2.01, 9.12, 9.42], "O64": [6.0, 6.63, 4.13], "O65": [10.35, 10.03, 3.13], "O66": [0.6, 0.63, 1.64], "O67": [1.29, 2.82, 2.88], "O68": [7.2, 10.22, 9.25], "O69": [0.07, 6.41, 10.91], "O70": [4.99, 0.82, 3.92], "O71": [8.54, 7.45, 2.99], "O72": [7.96, 0.91, 3.56], "O73": [4.39, 3.87, 3.46], "O74": [1.46, 9.16, 6.14], "O75": [-1.11, 3.02, 7.43], "O76": [10.92, 0.86, 5.14], "O77": [4.58, 0.19, 9.49], "O78": [11.7, 4.45, 5.03], "O79": [3.84, 8.84, 7.1], "O80": [8.66, 9.43, 5.66], "O81": [3.89, 9.91, 1.58], "O82": [-0.4, 3.61, 10.58], "O83": [6.63, 9.36, 3.66], "O84": [3.76, 8.4, 4.26], "O85": [5.19, 0.07, 6.49], "O86": [10.0, 2.68, 3.29], "O87": [10.95, 7.44, 4.43], "O88": [6.58, 10.27, 0.96], "O89": [7.65, 4.31, 3.07], "O90": [8.5, 6.41, -0.04], "O91": [9.36, 9.09, 0.81], "O92": [2.63, 6.5, 6.2], "O93": [7.21, 3.11, 5.65], "O94": [1.22, 8.18, 2.58], "O95": [2.67, 4.4, 0.62], "O96": [8.54, 6.17, 6.06], "O97": [4.43, 2.69, 7.41], "O98": [2.13, 0.1, 3.97], "O99": [5.13, 8.39, 9.74], "O100": [6.36, 2.08, 1.05], "O101": [3.0, 6.17, 9.16], "O102": [8.54, 4.75, 8.85], "O103": [4.83, 5.14, 6.11], "O104": [6.05, 4.98, 0.72], "B105": [6.27, 1.98, 7.12]}}, "gap_in_hse06_ev": 1.91, "gap_in_r2scan_ev": 0.88, "levels": [{"charges": "+1/0", "above_valence_edge_in_hse06_ev": 0.8, "below_conduction_edge_in_hse06_ev": 1.11, "above_valence_edge_in_r2scan_ev": 0.06, "notes_on_hse06": ["Here the spin changes on the atoms beside the B, and hardly on the B itself."]}, {"charges": "0/−1", "above_valence_edge_in_hse06_ev": null, "below_conduction_edge_in_hse06_ev": null, "notes_on_hse06": ["Here there is no value, as a carrier is spread over the cell at charge −1."]}], "vertical_levels": [{"from_charge": "+1", "to_charge": "0", "above_valence_edge_in_hse06_ev": 2.62, "below_conduction_edge_in_hse06_ev": -0.71, "notes_on_hse06": ["Here it lies within the conduction band."]}], "states_in_hse06": [{"charge": "+1", "unpaired_electrons": 1, "carriers": "on or beside the defect", "lowest_of_the_charges_tried_at_fermi_levels": "below 0.80 eV", "formation_energy_in_r2scan_ev": -1.47, "correction_included_in_hse06_ev": -0.11, "bonds_of_the_added_B": "O at 1.36, O at 1.38, O at 1.40 Å", "atoms_with_most_spin": [{"atom": "O97", "spin": 0.7, "from_the_added_atom_angstrom": 1.4, "bonds": "B at 1.36 Å"}, {"atom": "O85", "spin": 0.23, "from_the_added_atom_angstrom": 2.8, "bonds": "In at 2.11, In at 2.11, In at 2.13 Å"}], "other_minima": [{"uncorrected_energy_over_this_in_hse06_ev": 0.3, "unpaired_electrons": 1}, {"uncorrected_energy_over_this_in_hse06_ev": 0.65, "unpaired_electrons": 1}], "unpaired_electrons_tried_in_either_method": [1], "starts": {"HSE06": 4, "r²SCAN": 15}, "largest_force_ev_per_angstrom": 0.032, "relaxed_positions_of_atoms_that_moved_over_0.15_angstrom": {"In2": [7.03, 8.54, 10.85], "In10": [8.3, 10.31, 2.42], "In12": [3.49, 9.5, 10.6], "In28": [4.66, 3.6, 1.39], "In34": [7.67, 5.79, 1.73], "O44": [2.61, 2.71, 5.56], "O45": [6.37, 7.43, 1.26], "O47": [4.6, 3.21, 9.48], "O53": [8.67, 3.98, 0.61], "O58": [7.63, 0.99, 6.49], "O61": [7.39, 2.28, 9.23], "O64": [5.96, 6.63, 4.28], "O71": [8.58, 7.14, 3.07], "O79": [3.82, 8.73, 7.2], "O80": [8.58, 9.58, 5.72], "O85": [5.06, -0.13, 6.4], "O89": [7.41, 4.21, 3.07], "O90": [8.54, 6.56, -0.06], "O93": [7.32, 3.21, 5.87], "O97": [5.46, 2.07, 6.8], "O104": [5.99, 4.86, 0.55], "B105": [6.79, 2.11, 6.49]}}, {"charge": "0", "unpaired_electrons": 0, "lowest_of_the_charges_tried_at_fermi_levels": "above 0.80 eV", "formation_energy_in_r2scan_ev": -1.4, "bonds_of_the_added_B": "O at 1.33, O at 1.41, O at 1.44 Å", "unpaired_electrons_tried_in_either_method": [0], "starts": {"HSE06": 1, "r²SCAN": 10}, "largest_force_ev_per_angstrom": 0.013, "relaxed_positions_of_atoms_that_moved_over_0.15_angstrom": {"In2": [7.03, 8.53, 10.85], "In3": [4.54, 6.48, 10.55], "In6": [6.54, 0.03, 4.98], "In9": [1.3, 4.89, 9.61], "In10": [8.3, 10.3, 2.47], "In12": [3.49, 9.36, 10.64], "In27": [4.35, 4.35, 8.0], "In31": [2.19, 7.58, 7.84], "In33": [6.7, 4.05, 10.07], "In34": [7.73, 5.84, 1.76], "In40": [3.3, 1.68, 9.0], "O43": [2.16, 3.52, 8.22], "O44": [2.61, 2.73, 5.52], "O45": [6.38, 7.44, 1.25], "O47": [4.46, 3.2, 9.82], "O48": [8.88, 8.05, 8.76], "O53": [8.76, 3.97, 0.64], "O56": [3.75, 7.31, 0.88], "O58": [7.45, 1.2, 6.58], "O61": [7.46, 2.27, 9.39], "O63": [1.89, 8.96, 9.4], "O71": [8.54, 7.31, 3.07], "O77": [4.51, 0.03, 9.56], "O79": [3.82, 8.65, 7.22], "O80": [8.57, 9.69, 5.77], "O85": [5.02, -0.22, 6.36], "O89": [7.51, 4.27, 3.08], "O93": [7.26, 3.34, 5.78], "O96": [8.63, 6.31, 6.11], "O97": [5.5, 2.6, 7.28], "O101": [3.1, 5.99, 9.07], "O104": [6.07, 4.88, 0.59], "B105": [6.65, 2.4, 6.63]}}, {"charge": "−1", "unpaired_electrons": 1, "carriers": "some spread over the cell", "bonds_of_the_added_B": "O at 1.33, O at 1.41, O at 1.44 Å", "atoms_with_most_spin": [{"atom": "In24", "spin": 0.02, "from_the_added_atom_angstrom": 7.5, "bonds": "O at 2.06, O at 2.07, O at 2.09, O at 2.28, O at 2.39 Å"}], "unpaired_electrons_tried_in_either_method": [1], "starts": {"HSE06": 2, "r²SCAN": 15}, "largest_force_ev_per_angstrom": 0.014, "relaxed_positions_of_atoms_that_moved_over_0.15_angstrom": {"In2": [7.04, 8.53, 10.84], "In6": [6.54, 0.02, 4.98], "In9": [1.29, 4.89, 9.61], "In10": [8.29, 10.3, 2.46], "In12": [3.48, 9.37, 10.64], "In27": [4.33, 4.36, 8.0], "In31": [2.18, 7.59, 7.84], "In34": [7.73, 5.84, 1.76], "In40": [3.29, 1.68, 9.0], "O43": [2.16, 3.51, 8.22], "O44": [2.62, 2.72, 5.53], "O45": [6.38, 7.45, 1.25], "O47": [4.46, 3.21, 9.82], "O48": [8.86, 8.06, 8.76], "O53": [8.75, 3.97, 0.64], "O56": [3.75, 7.32, 0.89], "O58": [7.44, 1.21, 6.58], "O61": [7.46, 2.27, 9.39], "O63": [1.88, 8.97, 9.4], "O71": [8.54, 7.31, 3.07], "O72": [7.96, 1.01, 3.68], "O77": [4.5, 0.04, 9.56], "O79": [3.81, 8.65, 7.22], "O80": [8.55, 9.69, 5.76], "O85": [5.02, -0.22, 6.36], "O89": [7.51, 4.27, 3.08], "O93": [7.25, 3.34, 5.78], "O96": [8.62, 6.3, 6.11], "O97": [5.49, 2.61, 7.28], "O101": [3.09, 5.99, 9.07], "O104": [6.07, 4.89, 0.59], "B105": [6.64, 2.41, 6.64]}}]}